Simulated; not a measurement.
{"formula": "Mo5Ge3", "space_group": "P6_3/mcm", "property": "relaxed structure and ground state", "method": {"name": "PBE0", "program": "dft", "in_general": "The crystal is relaxed with density functional theory in a plane-wave PAW code, using PBE0, a hybrid functional with a quarter of exact exchange, with spin. DFT starts from a learned potential's guess (PET-MAD or PET-OMat) where that lies near the starting structure, and from the starting structure too where the guess goes far. A few collinear magnetic orders are tried wherever a moment survives, and the relaxation keeps the starting symmetry unless such an order lowers it. All this is at 0 K, for perfectly ordered crystals, without zero-point energy, spin–orbit coupling, a Hubbard U or long-range dispersion forces. Here r²SCAN relaxes each crystal first and searches its magnetic orders. PBE0 then relaxes it again on a coarser k-mesh, and its energy is corrected to the usual mesh by the change that r²SCAN shows between the two. In HSE06, where we tested it, that leaves an error of about 2 meV per atom in an insulator, and up to 20 in a metal. Where both functionals give a crystal no moments and a gap of over 0.15 eV, and r²SCAN shows that the coarser mesh displaces its structure, that is corrected in the same way.", "caveats": ["In a magnetic alloy or element, PBE0 has several states of the d orbitals, and one of lower symmetry may lie below this one. In our tests in HSE06 one did in four of eight such metals, by 0.04 to 0.21 eV per atom."]}, "notes": ["In a magnetic alloy or element, PBE0 has several states of the d orbitals, and one of lower symmetry may lie below this one. In our tests in HSE06 one did in four of eight such metals, by 0.04 to 0.21 eV per atom.", "PBE0 began from r²SCAN's result, and ran on a coarser k-mesh. Its energy is corrected to the usual mesh by the change that r²SCAN shows between the two, which in a metal leaves it uncertain by 5 to 20 meV per atom."], "caution": "Some of these results are doubtful; see the notes after them.", "structure": {"cell": {"a": 7.41, "c": 5.066}, "sites": [["Mo", "4d", "1/3", "2/3", 0], ["Mo", "6g", 0.229, 0, 0.25], ["Ge", "6g", 0.6055, 0, 0.25]], "relaxed_in": "PBE0", "starting_structure": "a calculated one from the Materials Project", "before_relaxation": {"space_group": "P6_3/mcm", "cell": {"a": 7.478, "c": 5.129}, "sites": [["Mo", "4d", "1/3", "2/3", 0], ["Mo", "6g", 0.2328, 0, 0.25], ["Ge", "6g", 0.6074, 0, 0.25]]}}, "values": {"volume_Å3_per_atom": 15.05, "density_g_per_cm3": 9.62, "formation_energy_eV_per_atom": -0.012, "band_gap_eV": 0.0, "magnetic_order": "antiferromagnetic", "net_spin_moment_μB_per_formula_unit": 0.0, "largest_atomic_spin_moment_μB": 0.54}, "notes_on_the_results": {"notes": ["Relaxed Mo₅Ge₃: space group P6_3/mcm, 16 atoms in the primitive cell, 15.05 Å³ per atom, 9.62 g/cm³", "Neighbours: Mo1 has 8 Mo (2 at 2.53 and 6 at 3.20 Å) and 6 Ge at 2.61 Å. Mo2 has 5 Ge (2 at 2.54, 1 at 2.79 and 2 at 2.81 Å) and 10 Mo (2 at 2.94, 4 at 3.05 and 4 at 3.20 Å). Ge has 9 Mo at 2.54 to 2.81 Å and 2 Ge at 2.98 Å.", "Formation energy: −0.012 eV per atom, from bcc Mo (space group Im-3m) and Ge (space group Fd-3m).", "Magnetism: antiferromagnetic, with no net moment. Spins are parallel out to 4.23 Å, and opposed in 2/3 of the Mo2–Mo2 pairs at 4.75 Å and in none at 5.07 Å. The spins form (100) layers 1.5 to 3.5 Å apart, three up and three down. The moments within atomic spheres, whose radii are about 0.4 of each atom's shortest bond and so grow with it, are Mo2 ±0.51 and ±0.46 μB. r²SCAN puts a state with other moments lower, but this is the lowest that PBE0 reached. In r²SCAN itself, the best order with opposed spins lies 0.2 meV per magnetic atom below parallel spins.", "This order shifts atoms by up to 0.02 Å, which is averaged out in the structure above.", "r²SCAN had relaxed the crystal to 15.22 Å³ per atom.", "Band gap (PBE0): none, so it is a metal."]}, "run_times": {"this_calculation": ["The learned potential PET-MAD, first guess at the structure, which DFT may not use (16 atoms): 16 s on 4 vCPUs (Intel Xeon).", "r²SCAN single point, 9 runs: from 8 s (16 atoms, 175 k-points, light settings) to 1.8 min (16 atoms, 175 k-points, spin-polarised, light settings) on 4 vCPUs, summing to 4.6 min.", "r²SCAN single point, 13 runs (spin-polarised): from 11 s (16 atoms, 175 k-points, light settings) to 83 s (32 atoms, 240 k-points) on 16 vCPUs, summing to 8.2 min.", "r²SCAN relaxation, 2 runs (16 atoms, spin-polarised, 4 steps): 19 s (200 k-points) and 33 s (480 k-points) on 16 vCPUs (Intel Xeon).", "PBE0 single point, 3 runs (spin-polarised): from 5.5 min (16 atoms, 80 k-points) to 31 min (32 atoms, 18 k-points) on 32 vCPUs, summing to 44 min.", "PBE0 single point (16 atoms, 80 k-points): 73 s on 16 vCPUs (AMD EPYC).", "PBE0 relaxation (32 atoms, 18 k-points, spin-polarised, 6 steps): 52 min on 32 vCPUs (AMD EPYC).", "Together these used 54 vCPU-hours."]}}